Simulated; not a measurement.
{"material": "I4/mmm Pt₂Si(101) on Fm-3m Ir(111)", "family": "joints between two conductors", "design": {"substrate": "Ir", "film": "Pt2Si", "fit": 1}, "method": "One abrupt interface between two stoichiometric slabs in vacuum, at 0 K, with the film strained to the substrate. Indices are on the axes of each space group's standard setting. Each crystal was relaxed beforehand in r²SCAN+rVV10 in VASP. The learned potential PET-MAD ranked its faces and endings, and with D3 chose the arrangement, and but for magnetic metals and some other magnets set the film's thinning and inner displacements and each slab's far face, which DFT holds as they are. r²SCAN+rVV10 in our DFT code (PAW, 480 eV, dipole correction) relaxed up to 6 Å on each side of the interface, and the same atoms of each slab alone, for up to three pairs of endings. The values are those of the pair with the highest work of separation less the cost of its two cuts, which is the potential's less what the bare slabs gain in DFT.", "check_against_measurements": {"summary": "The works were compared with published values for 30 pairs. The 6 pairs of solid elements, whose values rest on estimated surface energies, were 0.27 J/m² off (root mean square), but the 24 of a metal on a carbide, nitride or boride, mostly measured as liquid drops and then raised by 28% (the median by which the solid metals' calculated surface energies exceed their liquids' measured surface tensions), were 1.3 J/m² too high on average, and their differences hardly beat predicting none (1.15 against 1.26 J/m²). The work functions of 41 faces, nearly all of elements, were 0.31 eV off, and 0.11 eV too low on average. Works between other compounds, and the distance, are unchecked. About a fifth of the library was added after this comparison: most of its magnets, ordered alloys and semimetals, every crystal of over 24 atoms, and those with Pr, Nd or a noble gas.", "properties": {"work of separation": {"bar": "missed, with an error in a change of 1.18 J/m², against a bar of 0.45 and 1.44 for predicting no change", "least_change_taken_as_resolved": "1.45 J/m²"}, "contact potential": {"bar": "missed, with an error in a change of 0.41 eV, against a bar of 0.30 and 0.82 for predicting no change", "least_change_taken_as_resolved": "0.45 eV"}}}, "warnings": ["Nothing tests how far the two crystals would react in time, or whether this interface could be grown. Other faces, endings or oxygen contents can give very different values."], "substrate": {"formula": "Ir", "space_group": "Fm-3m", "lattice_lengths_A": [3.833, 3.833, 3.833], "face": "(111)", "cells_in_the_ending": 1, "outer_planes_before_relaxing": "Ir, Ir at 2.2 Å", "bare_work_function_eV": 5.63}, "film": {"formula": "Pt2Si", "space_group": "I4/mmm", "lattice_lengths_A": [3.938, 3.938, 5.954], "face": "(101)", "cells_in_the_ending": 1, "outer_planes_before_relaxing": "Pt, Si at 0.8 Å, Pt at 1.6 Å", "on_the_relaxed_bare_face": "each element's outermost atom lies at a depth of 0.0 Å for Pt and 0.5 Å for Si", "note": "The lattice lengths are the unstrained crystal's, and the bare levels the strained film's.", "bare_work_function_eV": 5.09}, "fit": "4 cells of Pt₂Si(101) on 9 of Ir(111), with [1-1-1] along [10-1], in 57.2 Å² and 102 atoms; the film is strained by +3.2% and −1.4% in the plane and −1.0% along its normal", "values": {"work_of_separation_J_per_m2": 3.21, "shortest_distance_across_A": 2.53, "contact_potential_eV": -0.54}, "standard_errors": {}, "definitions": {"work_of_separation_J_per_m2": "The energy to part the interface into two relaxed slabs, with the film still strained.", "shortest_distance_across_A": "The shortest distance between an atom of the substrate and one of the film.", "contact_potential_eV": "The film's work function less the substrate's, on the bare faces that join."}, "search": ["the learned potential PET-MAD, with D3's dispersion, relaxed 32 placings, and has a work of separation of 3.49 J/m² for this one", "Pt₂Si ends, before relaxing and in one cell of its face, in Pt, Si at 0.8 Å, Pt at 1.6 Å"], "other_endings": [], "bonding": "shortest distance across 2.53 Å (Pt–Ir, the film's atom first); contacts within 1.17 times their covalent radii and 0.7 Å of both atoms' shortest: Pt–Ir 21.0 per nm² at 2.53–2.89 Å, Si–Ir 10.5 per nm² at 2.57–2.72 Å", "structure": {"cell_A": [[8.13, 0.0, 0.0], [-4.065, 7.041, 0.0], [0.0, 0.0, 38.4]], "symbols": "Ir Ir Ir Ir Ir Ir Ir Ir Ir Ir Ir Ir Ir Ir Ir Ir Ir Ir Ir Ir Ir Ir Ir Ir Ir Ir Ir Ir Ir Ir Ir Ir Ir Ir Ir Ir Ir Ir Ir Ir Ir Ir Ir Ir Ir Ir Ir Ir Ir Ir Ir Ir Ir Ir Pt Si Pt Pt Si Pt Pt Si Pt Pt Si Pt Pt Si Pt Pt Si Pt Pt Si Pt Pt Si Pt Pt Si Pt Pt Si Pt Pt Si Pt Pt Si Pt Pt Si Pt Pt Si Pt Pt Si Pt Pt Si Pt", "substrate_atoms": 54, "positions_from_the_learned_potential_A": [[1.36, 0.78, 7.15], [0.0, 1.56, 9.31], [0.0, 0.0, 11.51], [1.36, 0.79, 13.74], [-0.03, 1.57, 15.97], [-4.02, 7.01, 18.04], [0.0, 3.13, 7.15], [-1.35, 3.91, 9.31], [-1.36, 2.35, 11.51], [-0.01, 3.12, 13.75], [-1.36, 3.89, 15.96], [-1.32, 2.36, 18.42], [-1.35, 5.48, 7.15], [-2.71, 6.26, 9.31], [-2.71, 4.69, 11.51], [-1.34, 5.46, 13.74], [-2.71, 6.27, 15.87], [-2.7, 4.74, 18.02], [4.07, 0.78, 7.15], [2.71, 1.56, 9.31], [2.71, -0.0, 11.51], [4.06, 0.78, 13.76], [2.73, 1.57, 15.96], [-1.4, 7.01, 18.03], [2.71, 3.13, 7.15], [1.36, 3.91, 9.31], [1.36, 2.35, 11.51], [2.71, 3.12, 13.75], [1.36, 3.91, 15.93], [1.36, 2.35, 18.11], [1.36, 5.48, 7.15], [0.0, 6.26, 9.31], [-0.0, 4.69, 11.51], [1.36, 5.48, 13.75], [0.02, 6.27, 15.96], [0.01, 4.69, 18.12], [6.78, 0.78, 7.15], [5.42, 1.56, 9.31], [5.42, -0.0, 11.51], [6.76, 0.78, 13.76], [5.41, 1.57, 16.03], [1.35, 6.99, 18.43], [5.42, 3.13, 7.15], [4.07, 3.91, 9.31], [4.07, 2.35, 11.51], [5.42, 3.12, 13.76], [4.07, 3.87, 15.97], [4.03, 2.36, 18.38], [4.07, 5.48, 7.15], [2.71, 6.26, 9.31], [2.71, 4.69, 11.51], [4.05, 5.47, 13.74], [2.69, 6.27, 15.98], [2.72, 4.69, 18.13], [3.55, 5.2, 31.25], [3.55, 2.86, 30.82], [5.58, 4.03, 29.86], [3.54, 2.85, 28.29], [5.56, 4.01, 27.47], [3.52, 5.19, 26.68], [5.44, 3.95, 25.04], [3.41, 5.12, 24.26], [3.38, 2.78, 23.45], [3.4, 5.11, 21.86], [1.36, 6.24, 20.88], [5.4, 3.85, 20.39], [-0.52, 5.2, 31.25], [-0.52, 2.86, 30.82], [1.52, 4.03, 29.86], [-0.53, 2.85, 28.29], [1.49, 4.01, 27.47], [-0.54, 5.19, 26.68], [1.37, 3.95, 25.04], [-0.66, 5.12, 24.24], [-0.65, 2.77, 23.44], [-0.67, 5.12, 21.86], [-2.71, 6.28, 20.86], [1.36, 3.92, 20.35], [5.58, 1.68, 31.25], [1.51, 6.38, 30.82], [7.61, 0.51, 29.86], [1.51, 6.37, 28.29], [7.59, 0.49, 27.47], [5.55, 1.67, 26.68], [7.47, 0.43, 25.04], [5.43, 1.6, 24.27], [1.37, 6.27, 23.44], [5.41, 1.58, 21.94], [3.36, 2.75, 20.91], [7.39, 0.44, 20.4], [1.51, 1.68, 31.25], [-2.55, 6.38, 30.82], [3.55, 0.51, 29.86], [-2.56, 6.37, 28.29], [3.53, 0.49, 27.47], [1.49, 1.67, 26.68], [3.41, 0.43, 25.04], [1.37, 1.6, 24.26], [-2.7, 6.28, 23.43], [1.36, 1.56, 21.87], [-0.67, 2.76, 20.87], [3.44, 0.44, 20.4]], "relaxed_positions_A": [[1.36, 0.78, 7.15], [0.0, 1.56, 9.31], [0.0, 0.0, 11.51], [1.37, 0.78, 13.73], [-0.0, 1.58, 15.96], [-4.04, 7.03, 18.06], [0.0, 3.13, 7.15], [-1.35, 3.91, 9.31], [-1.36, 2.35, 11.51], [-0.0, 3.13, 13.74], [-1.36, 3.89, 15.96], [-1.36, 2.37, 18.3], [-1.35, 5.48, 7.15], [-2.71, 6.26, 9.31], [-2.71, 4.69, 11.51], [-1.34, 5.47, 13.73], [-2.7, 6.26, 15.89], [-2.73, 4.75, 18.05], [4.07, 0.78, 7.15], [2.71, 1.56, 9.31], [2.71, 0.0, 11.51], [4.07, 0.78, 13.74], [2.72, 1.59, 15.96], [-1.4, 7.04, 18.05], [2.71, 3.13, 7.15], [1.36, 3.91, 9.31], [1.36, 2.35, 11.51], [2.72, 3.13, 13.73], [1.35, 3.91, 15.91], [1.34, 2.39, 18.12], [1.36, 5.48, 7.15], [0.0, 6.26, 9.31], [0.0, 4.69, 11.51], [1.36, 5.48, 13.74], [0.02, 6.28, 15.96], [0.0, 4.69, 18.11], [6.78, 0.78, 7.15], [5.42, 1.56, 9.31], [5.42, 0.0, 11.51], [6.78, 0.78, 13.75], [5.42, 1.56, 15.98], [1.33, 7.04, 18.31], [5.42, 3.13, 7.15], [4.07, 3.91, 9.31], [4.07, 2.35, 11.51], [5.43, 3.12, 13.74], [4.05, 3.89, 15.96], [4.03, 2.37, 18.35], [4.07, 5.48, 7.15], [2.71, 6.26, 9.31], [2.71, 4.69, 11.51], [4.07, 5.47, 13.73], [2.7, 6.26, 15.96], [2.66, 4.69, 18.12], [3.52, 5.18, 31.23], [3.52, 2.83, 30.79], [5.56, 4.01, 29.84], [3.51, 2.83, 28.27], [5.53, 3.99, 27.45], [3.5, 5.16, 26.66], [5.42, 3.92, 25.02], [3.39, 5.1, 24.21], [3.36, 2.76, 23.42], [3.42, 5.13, 21.83], [1.34, 6.23, 20.91], [5.41, 3.81, 20.41], [-0.54, 5.18, 31.23], [-0.54, 2.83, 30.79], [1.49, 4.01, 29.84], [-0.55, 2.83, 28.27], [1.47, 3.99, 27.45], [-0.57, 5.16, 26.66], [1.35, 3.92, 25.02], [-0.69, 5.1, 24.21], [-0.67, 2.76, 23.42], [-0.74, 5.13, 21.84], [-2.74, 6.28, 20.15], [1.33, 3.93, 20.36], [5.55, 1.66, 31.23], [1.49, 6.35, 30.79], [7.59, 0.49, 29.84], [1.48, 6.35, 28.27], [7.57, 0.47, 27.45], [5.53, 1.64, 26.66], [7.45, 0.4, 25.02], [5.41, 1.58, 24.27], [1.35, 6.25, 23.42], [5.4, 1.58, 21.96], [3.33, 2.77, 20.9], [7.32, 0.47, 20.4], [1.49, 1.66, 31.23], [-2.58, 6.35, 30.79], [3.52, 0.49, 29.84], [-2.58, 6.35, 28.27], [3.5, 0.47, 27.45], [1.47, 1.64, 26.66], [3.38, 0.4, 25.02], [1.35, 1.57, 24.21], [-2.72, 6.27, 23.43], [1.34, 1.52, 21.83], [-0.66, 2.77, 20.91], [3.47, 0.46, 20.41]], "largest_force_eV_per_A": 0.054}, "run_times": ["structure search with the learned potential PET-MAD and D3 (102 atoms): 167 s on 16 vCPUs (AMD EPYC).", "r²SCAN+rVV10 relaxation of a slab in our DFT code, 3 runs (48 to 102 atoms): 27 to 180 s each on 16 vCPUs (AMD EPYC).", "r²SCAN+rVV10 single point of a slab in our DFT code (102 atoms): 267 s on 60 vCPUs (AMD EPYC).", "r²SCAN+rVV10 single point of a slab in our DFT code, 2 runs (48 to 54 atoms): 67 to 85 s each on 16 vCPUs (AMD EPYC)."]}